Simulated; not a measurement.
{"formula": "In3Ga12Al", "space_group": "P4/mmm", "property": "orbital make-up of the electronic states", "method": {"name": "r²SCAN, with Löwdin's projections of the states", "program": "our DFT code", "known_error": "In our tests on 61 crystals, our DFT code and VASP agreed within 0.05 eV on a centre and 1 point on a share nine times in ten, but another choice of orbitals often changes a share by 10 to 60% of itself, and typically moves a centre by 0.1 eV, or by 0.3 for an early metal's d and 0.7 for a metal's p."}, "notes": ["Our DFT code projects the states on free atoms' orbitals, made orthogonal by Löwdin's method, and our own script averages over energy, so counts and shares are approximate.", "A shell's centre is the mean energy of the middle 80% of its filled states, over all its element's atoms, and its marks are the means around their 10% and 90% points. Its count includes its share of the bonds, so a formally empty shell has one too.", "Energies are from the Fermi level, and states are counted down to −17 eV. A shell may have gaps between its marks, so its centre is a mean and needn't be a level. Weight in a distant band can pull a mark far out, and the centre too.", "Densities of states are of both spins, and are converged to about 5%, except beside narrow peaks and in dips. Those at the Fermi level are averaged over about 0.1 eV, so beside a steep edge they take in its tail.", "The rest of the states lies in shells that aren't named, such as most elements' outer s, or in no orbital, as between the atoms.", "These states are calculated without spin–orbit coupling, which would split In 5p."], "caution": "The crystal's structure or ground state is in some doubt; see the notes after the results.", "structure": {"cell": {"a": 3.972, "c": 19.984}, "sites": [["In", "1a", 0, 0, 0], ["In", "2g", 0, 0, 0.2392], ["Ga", "1c", 0.5, 0.5, 0], ["Ga", "1d", 0.5, 0.5, 0.5], ["Ga", "2h", 0.5, 0.5, 0.2926], ["Ga", "4i", 0, 0.5, 0.1217], ["Ga", "4i", 0, 0.5, 0.3933], ["Al", "1b", 0, 0, 0.5]], "relaxed_in": "r²SCAN", "starting_structure": "a calculated one from the Alexandria database"}, "values": {"filled_shells": {"In 5s": {"electrons_per_atom": 1.2, "centre_eV": -4.66, "lower_mark_eV": -9.1, "upper_mark_eV": -1.1}, "In 5p": {"electrons_per_atom": 1.6, "centre_eV": -4.13, "lower_mark_eV": -9.0, "upper_mark_eV": -0.6}, "Ga 4s": {"electrons_per_atom": 1.2, "centre_eV": -5.33, "lower_mark_eV": -9.8, "upper_mark_eV": -1.2}, "Ga 4p": {"electrons_per_atom": 1.8, "centre_eV": -4.05, "lower_mark_eV": -9.0, "upper_mark_eV": -0.6}, "Al 3p": {"electrons_per_atom": 1.8, "centre_eV": -4.95, "lower_mark_eV": -10.0, "upper_mark_eV": -1.0}}, "states_at_the_fermi_level_per_eV_per_atom": 0.39, "mean_states_per_eV_per_atom_in_ranges_from_the_fermi_level": {"−1.5 to 0 eV": 0.39, "−0.3 to 0 eV": 0.41, "0 to 0.3 eV": 0.36, "0 to 1.5 eV": 0.39}, "shares_at_the_fermi_level_percent": {"Ga 4p": 54, "Ga 4s": 21, "In 5p": 14, "In 5s": 5, "Al 3p": 3, "the rest": 5}, "states_at_the_fermi_level_per_eV_per_atom_of_its_element": {"In 5s": 0.096, "In 5p": 0.28, "Ga 4s": 0.11, "Ga 4p": 0.28, "Al 3p": 0.17}}, "ground_state": {"method": "r²SCAN", "program": "our DFT code", "energy_above_hull_meV_per_atom": 122, "magnetic_order": "none"}, "notes_on_the_results": {"notes": ["Within 1.5 eV of the Fermi level the density of states, per eV and atom and averaged over about 0.1 eV, is highest (0.44) at +1.10 eV. Within 1.5 eV of the Fermi level it is lowest (0.35) at +0.15 eV.", "The remaining notes are on the crystal's structure and ground state.", "The crystal's relaxation moved far from the starting structure."]}, "run_times": {"this_property": ["Our DFT code, r²SCAN single point with density of states (16 atoms, 243 k-points, 1,156-point k-mesh for the density of states): 24 s on 16 vCPUs (AMD EPYC)."]}}